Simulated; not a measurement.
{"case": "Sn in place of Si at the interface of NiSi(100) on Si(111)", "method": "The results below are calculated by density functional theory, and not measured. Each follows the name of its functional. The learned potential PET-MAD relaxed 200 starting structures. From its lowest, r²SCAN in our DFT code (PAW, 500 eV, Gaussian smearing of 0.1 eV) relaxed 14 to 0.02 eV/Å on a shifted 3×2 k-mesh, and gave the listed sites' values on 6×4. The slab has a dipole correction. Its two ends are held, at the distance that PET-MAD's relaxation or else the clean cell gave, unless r²SCAN's stress across it was over 0.3 GPa and so reset that. HSE06, also in our DFT code, ran on the whole cell at r²SCAN's structures. Its value is its difference from r²SCAN on 3×2, added to r²SCAN's. Taking that on 2×1 instead moves the energies and shifts that are given by up to 0.05 eV. For 4 of HSE06's sites our DFT code warned that a state with a gap or unpaired electrons might lie lower, which wasn't pursued. Band edges are the bulk crystal's in the same functional, placed in the cell by the potential at its atoms. For the lower density, only each region's lowest site, and any undistorted rival of a distorted one, were relaxed again by r²SCAN in a wider cell, with spin where they had it and values on 3×3. The meshes leave a change of under about 0.03 eV between the densities unresolved. A site has spin only where a moment is given. Nothing has spin–orbit coupling.", "check_against_measurements": "This method failed its check against measurements: r²SCAN missed 14 segregation and partition energies at silicides and germanides by 0.46 eV (root mean square), against 0.28 eV for guessing zero, though nearly all of those rest on one study each and about half weren't at equilibrium. Its shifts at the lowest site missed 22 measured changes in the effective barrier, mostly at unknown densities of dopant, by 0.26 eV, against 0.29 eV for guessing no change, and had the right sign for only 11 of the 15 that were 0.1 eV or more. No measurement tested the segregation energy from the semiconductor's interior, which site is lowest, the barriers themselves, or any value in HSE06 or at the lower density.", "numerical_checks": "In 24 cases at contacts, r²SCAN single points in VASP came within 0.08 eV of our DFT code's for one segregation energy each and any shift, and a finer k-mesh moved those by up to 0.04 eV. A longer search found no lower site for that energy but for a form of Se in Si that only a dense sheet can take. A slab thinner by a fifth moved four dopants' energies at one contact by up to 0.07 eV from the semiconductor's interior and 0.13 eV from the metal's.", "limits": "This is one ordered interface at 0 K, with one dopant atom in each cell. It has no steps, dislocations, vacancies, clusters or second phases, which can dominate a real sample, and nothing tests whether so much of the dopant would dissolve.", "interface": "Calculated figures here are r²SCAN's, unless another method is named. NiSi (MnP type, space group Pnma, with a = 5.11, b = 3.35 and c = 5.57 Å before straining) is laid with its (100) face on Si(111), and its [0 0 1] direction along the semiconductor's [1 −1 0]. The semiconductor has r²SCAN's own lattice, and the contact is strained to fit it, by +3.7% along that direction and −0.4% across it. That leaves it under a mean tension of 3.4 GPa, which a relaxed film lacks. That stress lowers a dopant's energy inside the contact by about 0.11 eV for each 5 Å³ that it adds, and does the opposite for one that shrinks the crystal. This orientation was picked because it fits a small cell, and needn't be the one in which a real film grows. The Si ends in a plane of 4 Si (a whole one has 6). The next plane has 6 Ni, and the one over it 4 Si. The bonds from the semiconductor to the contact, up to 1.2 times the sum of the covalent radii, are 22 Si–Ni of 2.15 to 2.81 Å and 8 Si–Si of 2.48 to 2.66 Å. The slab has 29 Å of the semiconductor under 15 Å of the contact. The contact's far face is held on the strained crystal's sites, and is bare. Hydrogen closes every bond of the semiconductor's far face. The learned potential PET-MAD searched over where each crystal ends and how the two lie, with single atoms of Ni and Si added or removed, and r²SCAN relaxed 10 of its lowest structures. The lowest of those was taken. Short anneals with that potential then found no lower arrangement of the same atoms. The search may have missed a lower structure, and kept only abrupt ones, so any mixing or further reaction of the two crystals is left out. The structure wasn't compared with a measured one.", "definitions": "The segregation energy is that of the cell with Sn on the lowest site found at the interface, less that with it on the lowest found in one side's interior, both in place of Si. It is negative where the dopant prefers the interface, which reaches from about 3.6 Å under the boundary to 3.5 Å over it. The boundary is the height at which Si, below, meets NiSi. The energies in sites count from that lowest site at the interface. Every cell is neutral and has one dopant, so in an interior too the dopants form a sheet. Its carriers can pass to the other side, 1 to 2 nm away, so that reference isn't a bulk crystal's at a set Fermi level. The shift is the doped cell's barrier for electrons less the clean cell's, from the electrostatic potential at the deep atoms of each side, so that it includes any band bending in the first 1 to 2 nm. The barrier for holes changes by as much the other way. A barrier lies between the Fermi level and a band edge of bulk Si, and is negative where the Fermi level is in that band. Sn was also tried in place of Ni or as an interstitial, with DFT only where the potential put that near the lowest. Sites that replace different atoms are compared at the chemical potentials that the crystals Si and NiSi set.", "warnings": ["In r²SCAN the fit leaves NiSi under a mean tension of 3.4 GPa, which can move a misfitting dopant's energy there by tenths of an eV from a relaxed film's."], "dopant_density_in_1e14_per_cm2": 1.3, "segregation_energy_eV": {"from the interior of Si": {"r2SCAN": -0.17, "HSE06": -0.21}, "from the interior of NiSi": {"r2SCAN": -0.7, "HSE06": -0.58}}, "electron_barrier_shift_eV": {"r2SCAN": -0.04, "HSE06": -0.06}, "lowest_site_at_the_interface": {"relaxed_in": "r2SCAN", "place": "the second atomic layer of Si", "sort": "in place of Si", "height_over_the_boundary_A": -1.2, "neighbours": "2 Ni at 2.51 to 2.69 Å and 4 Si at 2.55 to 2.82 Å", "replaces_atom": 108}, "partition_energy_eV": {"inside NiSi less inside Si": {"r2SCAN": 0.53, "HSE06": 0.38}}, "barriers_eV": {"r2SCAN": {"clean": {"for electrons": 0.28, "for holes": 0.49}, "doped": {"for electrons": 0.24, "for holes": 0.53}}, "HSE06": {"clean": {"for electrons": 0.46, "for holes": 0.69}, "doped": {"for electrons": 0.4, "for holes": 0.75}}}, "at_a_lower_density_in_r2SCAN": {"dopant_density_in_1e14_per_cm2": 0.65, "segregation_energy_eV": {"from the interior of Si": -0.16, "from the interior of NiSi": -0.69}, "electron_barrier_shift_eV": -0.02, "neighbours_at_the_interface": "2 Ni at 2.50 to 2.68 Å and 4 Si at 2.54 to 2.82 Å"}, "sites": [{"relaxed_in": "r2SCAN", "place": "the interior of Si", "sort": "in place of Si", "height_over_the_boundary_A": -15.9, "neighbours": "4 Si at 2.53 to 2.54 Å", "replaces_atom": 51, "counts_as_the_interface": false, "energy_eV": {"r2SCAN": 0.17, "HSE06": 0.21}}, {"relaxed_in": "r2SCAN", "place": "the sixth atomic layer of Si", "sort": "in place of Si", "height_over_the_boundary_A": -7.3, "neighbours": "4 Si at 2.54 to 2.55 Å", "replaces_atom": 65, "counts_as_the_interface": false, "energy_eV": {"r2SCAN": 0.1}}, {"relaxed_in": "r2SCAN", "place": "the third atomic layer of Si", "sort": "in place of Si", "height_over_the_boundary_A": -3.3, "neighbours": "4 Si at 2.53 to 2.58 Å", "replaces_atom": 107, "counts_as_the_interface": true, "energy_eV": {"r2SCAN": 0.02, "HSE06": 0.06}, "electron_barrier_shift_eV": {"r2SCAN": -0.02, "HSE06": -0.02}}, {"relaxed_in": "r2SCAN", "place": "the second atomic layer of Si", "sort": "in place of Si", "height_over_the_boundary_A": -1.2, "neighbours": "2 Ni at 2.51 to 2.69 Å and 4 Si at 2.55 to 2.82 Å", "replaces_atom": 108, "counts_as_the_interface": true, "energy_eV": {"r2SCAN": 0.0, "HSE06": 0.0}, "electron_barrier_shift_eV": {"r2SCAN": -0.04, "HSE06": -0.06}}, {"relaxed_in": "r2SCAN", "place": "the second atomic layer of Si", "sort": "in place of Si", "height_over_the_boundary_A": -1.1, "neighbours": "4 Si at 2.54 to 2.89 Å and 2 Ni at 2.57 to 2.87 Å", "replaces_atom": 105, "counts_as_the_interface": true, "energy_eV": {"r2SCAN": 0.05}, "electron_barrier_shift_eV": {"r2SCAN": -0.04}}, {"relaxed_in": "r2SCAN", "place": "the first atomic layer of Si", "sort": "in place of Si", "height_over_the_boundary_A": -0.9, "neighbours": "2 Ni at 2.57 to 2.64 Å and 4 Si at 2.61 to 2.82 Å", "replaces_atom": 109, "counts_as_the_interface": true, "energy_eV": {"r2SCAN": 0.06}, "electron_barrier_shift_eV": {"r2SCAN": 0.0}}, {"relaxed_in": "r2SCAN", "place": "the interior of NiSi", "sort": "in place of Si", "height_over_the_boundary_A": 9.6, "neighbours": "6 Ni at 2.46 to 2.57 Å and 2 Si at 2.78 Å", "replaces_atom": 184, "counts_as_the_interface": false, "energy_eV": {"r2SCAN": 0.7, "HSE06": 0.58}}], "change_in_an_electrons_potential_energy": {"about": "In r²SCAN, with the dopant on that lowest site: the median over the other atoms in slices of 4 Å, against the deep atoms of Si.", "height_over_the_boundary_A": [-29, -26, -23, -19, -14, -10, -6, -2, 2, 6, 10, 14], "eV": [0.0, 0.0, 0.0, 0.0, 0.0, 0.0, -0.01, 0.01, 0.05, 0.04, 0.04, 0.04]}, "structures": {"about": "Cartesian positions in Å, both relaxed in r²SCAN. The doped one has the lowest site at the interface, and began from PET-MAD's relaxed structure. Atoms count from 1.", "cell": [[0.0, 6.6678, 0.0], [-11.5489, 0.0, 0.0], [0.0, 0.0, 59.4635]], "boundary_z": 37.25, "held_atoms": [1, 2, 8, 9, 15, 16, 22, 23, 29, 30, 36, 37, 43, 44, 45, 46, 47, 48, 172, 176, 177, 178, 188, 192, 193, 194, 204, 208, 209, 210, 220, 224, 225, 226], "clean": ["Si -1.926 3.336 7.995", "Si -0.001 4.447 8.755", "Si 0.000 4.446 11.110", "Si -9.624 5.557 11.896", "Si -9.624 5.556 14.252", "Si -7.699 -0.001 15.038", "Si -7.698 -0.002 17.395", "Si -3.851 0.001 7.995", "Si -1.926 1.113 8.755", "Si -1.925 1.112 11.109", "Si 0.000 2.223 11.896", "Si 0.001 2.222 14.252", "Si -9.623 3.333 15.038", "Si -9.623 3.333 17.395", "Si -9.625 3.336 7.995", "Si -7.700 4.447 8.755", "Si -7.699 4.446 11.110", "Si -5.774 5.557 11.896", "Si -5.774 5.556 14.252", "Si -3.849 -0.001 15.038", "Si -3.848 -0.001 17.395", "Si -0.001 0.001 7.995", "Si -9.625 1.113 8.754", "Si -9.624 1.112 11.109", "Si -7.699 2.223 11.896", "Si -7.699 2.222 14.253", "Si -5.774 3.333 15.038", "Si -5.773 3.333 17.395", "Si -5.776 3.336 7.995", "Si -3.851 4.446 8.755", "Si -3.850 4.446 11.110", "Si -1.925 5.557 11.896", "Si -1.924 5.556 14.253", "Si 0.001 -0.001 15.039", "Si 0.001 -0.001 17.396", "Si -7.700 0.001 7.995", "Si -5.776 1.113 8.754", "Si -5.775 1.112 11.109", "Si -3.850 2.223 11.896", "Si -3.849 2.222 14.252", "Si -1.924 3.333 15.038", "Si -1.923 3.332 17.395", "H -1.925 3.336 6.500", "H -3.851 0.001 6.500", "H -9.625 3.336 6.500", "H -0.001 0.001 6.500", "H -5.775 3.336 6.500", "H -7.700 0.001 6.500", "Si -5.773 1.109 18.181", "Si -5.772 1.109 20.538", "Si -3.848 2.220 21.323", "Si -3.848 2.220 23.680", "Si -1.922 3.327 24.465", "Si -1.921 3.324 26.821", "Si 0.000 4.438 27.602", "Si -0.004 4.434 29.955", "Si -9.640 5.555 30.729", "Si -7.698 4.443 18.182", "Si -7.697 4.443 20.540", "Si -5.771 5.554 21.324", "Si -5.770 5.553 23.682", "Si -3.845 -0.002 24.468", "Si -3.843 -0.001 26.825", "Si -1.919 1.106 27.626", "Si -1.918 1.105 29.992", "Si -11.525 2.216 30.754", "Si -1.923 1.110 18.182", "Si -1.922 1.109 20.540", "Si 0.003 2.220 21.324", "Si 0.005 2.219 23.682", "Si -9.619 3.332 24.468", "Si -9.617 3.333 26.825", "Si -7.693 4.440 27.626", "Si -7.692 4.438 29.992", "Si -5.751 5.550 30.754", "Si -3.848 4.444 18.181", "Si -3.847 4.443 20.538", "Si -1.922 5.553 21.325", "Si -1.921 5.552 23.683", "Si 0.003 -0.003 24.470", "Si 0.004 -0.003 26.828", "Si -9.615 1.109 27.602", "Si -9.611 1.109 29.956", "Si -7.690 2.209 30.774", "Si -9.622 1.110 18.181", "Si -9.621 1.109 20.538", "Si -7.697 2.220 21.325", "Si -7.696 2.219 23.683", "Si -5.772 3.331 24.470", "Si -5.771 3.331 26.828", "Si -3.840 4.443 27.602", "Si -3.836 4.443 29.956", "Si -1.916 5.542 30.774", "Si 0.001 4.443 18.181", "Si 0.002 4.443 20.538", "Si -9.623 5.554 21.323", "Si -9.622 5.554 23.680", "Si -7.696 6.661 24.465", "Si -7.695 6.658 26.821", "Si -5.774 1.105 27.602", "Si -5.779 1.100 29.955", "Si -3.865 2.221 30.729", "Si -5.723 5.563 33.114", "Si -3.809 0.041 33.926", "Si -3.752 0.102 36.298", "Si -1.905 5.570 33.146", "Si -11.536 0.029 33.949", "Si -0.270 6.629 36.321", "Si -9.557 1.092 36.722", "Si -3.871 2.226 33.078", "Si -1.921 3.293 33.814", "Si -2.035 2.797 36.078", "Si -0.111 4.288 36.748", "Ni -4.299 2.377 37.747", "Ni -4.572 5.535 40.180", "Ni -4.883 6.060 42.744", "Ni -4.939 2.685 40.264", "Si -5.640 4.165 38.643", "Si -2.778 2.322 39.476", "Si -3.789 4.122 41.840", "Si -6.638 5.790 41.185", "Ni -4.554 2.147 42.814", "Ni -7.732 4.339 37.552", "Ni -7.701 0.414 38.001", "Ni -7.431 3.785 40.186", "Ni -7.772 4.379 42.744", "Ni -7.734 1.077 40.351", "Si -8.592 2.424 38.637", "Si -5.672 0.736 39.204", "Si -6.658 2.459 41.898", "Si -9.557 4.107 41.176", "Ni -7.460 0.475 42.821", "Si -11.497 2.229 33.114", "Si -9.583 3.375 33.926", "Si -9.526 3.436 36.298", "Si -7.679 2.236 33.146", "Si -5.762 3.363 33.949", "Si -6.045 3.295 36.321", "Si -3.783 4.426 36.722", "Si -9.645 5.560 33.078", "Si -7.696 6.626 33.814", "Si -7.810 6.131 36.078", "Si -5.885 0.954 36.748", "Ni -10.074 5.711 37.747", "Ni -10.347 2.201 40.180", "Ni -10.658 2.727 42.744", "Ni -10.714 6.019 40.264", "Si -11.414 0.832 38.643", "Si -8.553 5.656 39.475", "Si -9.564 0.789 41.840", "Si -0.864 2.457 41.185", "Ni -10.329 5.480 42.814", "Ni -1.957 1.005 37.552", "Ni -1.926 3.748 38.001", "Ni -1.656 0.451 40.186", "Ni -1.997 1.046 42.744", "Ni -1.960 4.411 40.351", "Si -2.818 5.757 38.637", "Si -11.446 4.070 39.204", "Si -0.883 5.793 41.898", "Si -3.782 0.774 41.176", "Ni -1.685 3.809 42.821", "Ni -7.444 3.816 45.297", "Ni -7.772 4.391 47.810", "Ni -7.776 1.056 45.346", "Si -8.560 2.419 43.704", "Si -5.678 0.750 44.392", "Si -6.656 2.450 46.931", "Si -9.545 4.122 46.233", "Ni -7.448 0.480 47.877", "Ni -7.434 3.799 50.319", "Ni -7.769 4.382 52.898", "Ni -7.778 1.063 50.393", "Si -8.561 2.415 48.752", "Si -5.670 0.744 49.481", "Si -6.653 2.451 52.013", "Si -9.540 4.118 51.316", "Ni -7.439 0.478 52.964", "Ni -4.559 5.482 45.276", "Ni -4.886 6.061 47.808", "Ni -4.886 2.722 45.352", "Si -5.673 4.082 43.699", "Si -2.786 2.410 44.392", "Si -3.771 4.124 46.928", "Si -6.659 5.791 46.233", "Ni -4.556 2.151 47.876", "Ni -4.547 5.467 50.323", "Ni -4.881 6.049 52.898", "Ni -4.890 2.730 50.392", "Si -5.669 4.084 48.750", "Si -2.783 2.410 49.483", "Si -3.766 4.118 52.013", "Si -6.653 5.785 51.316", "Ni -4.552 2.145 52.964", "Ni -10.333 2.148 45.276", "Ni -10.661 2.727 47.808", "Ni -10.661 6.056 45.352", "Si -11.448 0.748 43.699", "Si -8.561 5.744 44.392", "Si -9.546 0.790 46.928", "Si -0.884 2.457 46.233", "Ni -10.331 5.485 47.876", "Ni -10.322 2.133 50.323", "Ni -10.656 2.715 52.898", "Ni -10.665 6.064 50.392", "Si -11.443 0.750 48.750", "Si -8.557 5.744 49.483", "Si -9.540 0.784 52.013", "Si -0.879 2.451 51.316", "Ni -10.326 5.479 52.964", "Ni -1.670 0.482 45.297", "Ni -1.997 1.058 47.810", "Ni -2.001 4.390 45.346", "Si -2.786 5.753 43.704", "Si -11.452 4.084 44.392", "Si -0.882 5.784 46.931", "Si -3.770 0.788 46.233", "Ni -1.674 3.814 47.878", "Ni -1.659 0.465 50.319", "Ni -1.994 1.048 52.898", "Ni -2.004 4.397 50.393", "Si -2.786 5.749 48.752", "Si -11.445 4.078 49.481", "Si -0.879 5.785 52.013", "Si -3.766 0.784 51.316", "Ni -1.665 3.812 52.964"], "doped": ["Si -1.926 3.336 7.870", "Si -0.001 4.447 8.630", "Si -0.001 4.446 10.985", "Si -9.625 5.557 11.772", "Si -9.625 5.556 14.129", "Si -7.701 -0.001 14.916", "Si -7.701 -0.002 17.274", "Si -3.851 0.001 7.870", "Si -1.926 1.113 8.629", "Si -1.926 1.112 10.985", "Si -0.001 2.223 11.772", "Si -0.001 2.222 14.129", "Si -9.625 3.333 14.916", "Si -9.625 3.333 17.274", "Si -9.625 3.336 7.870", "Si -7.700 4.447 8.630", "Si -7.700 4.446 10.985", "Si -5.776 5.557 11.772", "Si -5.775 5.556 14.130", "Si -3.851 -0.001 14.916", "Si -3.851 -0.002 17.274", "Si -0.001 0.001 7.870", "Si -9.625 1.113 8.629", "Si -9.625 1.112 10.985", "Si -7.700 2.223 11.772", "Si -7.700 2.222 14.130", "Si -5.776 3.333 14.916", "Si -5.776 3.332 17.274", "Si -5.775 3.336 7.870", "Si -3.851 4.446 8.630", "Si -3.851 4.446 10.985", "Si -1.926 5.557 11.772", "Si -1.926 5.556 14.129", "Si -0.001 -0.001 14.915", "Si -0.001 -0.001 17.273", "Si -7.700 0.001 7.870", "Si -5.776 1.113 8.629", "Si -5.776 1.112 10.985", "Si -3.851 2.223 11.772", "Si -3.851 2.222 14.130", "Si -1.926 3.333 14.916", "Si -1.926 3.332 17.274", "H -1.925 3.336 6.375", "H -3.851 0.001 6.375", "H -9.625 3.336 6.375", "H -0.001 0.001 6.375", "H -5.775 3.336 6.375", "H -7.700 0.001 6.375", "Si -5.776 1.109 18.060", "Si -5.777 1.108 20.417", "Si -3.852 2.219 21.202", "Si -3.852 2.218 23.559", "Si -1.929 3.328 24.347", "Si -1.932 3.327 26.705", "Si -0.006 4.447 27.470", "Si -0.012 4.451 29.817", "Si -9.625 5.546 30.586", "Si -7.701 4.443 18.062", "Si -7.701 4.442 20.420", "Si -5.775 5.553 21.206", "Si -5.775 5.552 23.564", "Si -3.852 -0.002 24.353", "Si -3.852 -0.002 26.712", "Si -1.930 1.108 27.512", "Si -1.933 1.110 29.879", "Si -11.535 2.241 30.608", "Si -1.926 1.109 18.060", "Si -1.926 1.109 20.419", "Si -0.001 2.221 21.204", "Si -0.001 2.223 23.562", "Si -9.623 3.332 24.349", "Si -9.620 3.334 26.707", "Si -7.691 4.433 27.506", "Si -7.683 4.427 29.871", "Si -5.765 5.551 30.677", "Si -3.851 4.443 18.060", "Si -3.851 4.443 20.418", "Si -1.927 5.554 21.207", "Si -1.927 5.554 23.567", "Si -0.003 0.002 24.350", "Si -0.003 0.007 26.708", "Si -9.618 1.112 27.489", "Si -9.613 1.114 29.846", "Si -7.696 2.205 30.687", "Si -9.626 1.109 18.059", "Si -9.626 1.109 20.417", "Si -7.702 2.218 21.204", "Si -7.702 2.216 23.562", "Si -5.777 3.326 24.346", "Si -5.777 3.322 26.702", "Si -3.858 4.440 27.484", "Si -3.868 4.435 29.838", "Si -1.947 5.532 30.628", "Si -0.002 4.444 18.060", "Si -0.002 4.444 20.418", "Si -9.627 5.554 21.205", "Si -9.627 5.555 23.564", "Si -7.700 6.660 24.351", "Si -7.699 6.656 26.709", "Si -5.781 1.102 27.500", "Si -5.787 1.096 29.861", "Si -3.877 2.222 30.639", "Si -5.737 5.560 33.054", "Si -3.815 0.043 33.856", "Si -3.785 0.101 36.244", "Si -1.948 5.547 32.989", "Si -11.530 0.027 33.572", "Sn -0.407 6.593 36.080", "Si -9.526 1.143 36.820", "Si -3.883 2.227 32.996", "Si -1.932 3.285 33.742", "Si -2.033 2.827 36.032", "Si -0.057 4.127 36.786", "Ni -4.334 2.388 37.741", "Ni -4.570 5.529 40.179", "Ni -4.879 6.060 42.740", "Ni -4.946 2.684 40.265", "Si -5.636 4.164 38.628", "Si -2.796 2.333 39.471", "Si -3.786 4.121 41.838", "Si -6.633 5.780 41.186", "Ni -4.549 2.146 42.814", "Ni -7.708 4.322 37.532", "Ni -7.650 0.389 37.987", "Ni -7.416 3.781 40.188", "Ni -7.774 4.373 42.745", "Ni -7.710 1.063 40.348", "Si -8.546 2.413 38.663", "Si -5.649 0.734 39.176", "Si -6.654 2.453 41.902", "Si -9.550 4.107 41.162", "Ni -7.459 0.468 42.816", "Si -11.508 2.275 32.957", "Si -9.591 3.370 33.839", "Si -9.462 3.425 36.222", "Si -7.685 2.226 33.070", "Si -5.772 3.357 33.891", "Si -6.042 3.293 36.276", "Si -3.783 4.433 36.693", "Si -9.601 5.533 32.926", "Si -7.709 6.622 33.787", "Si -7.924 6.108 36.066", "Si -5.902 0.961 36.700", "Ni -9.982 5.656 37.656", "Ni -10.341 2.193 40.191", "Ni -10.653 2.722 42.738", "Ni -10.707 6.017 40.228", "Si -11.391 0.841 38.618", "Si -8.544 5.645 39.455", "Si -9.557 0.778 41.828", "Si -0.862 2.463 41.169", "Ni -10.328 5.477 42.801", "Ni -2.063 1.060 37.582", "Ni -1.955 3.747 37.984", "Ni -1.651 0.460 40.168", "Ni -1.990 1.049 42.733", "Ni -1.966 4.418 40.339", "Si -2.839 5.765 38.628", "Si -11.450 4.056 39.210", "Si -0.878 5.799 41.878", "Si -3.779 0.772 41.173", "Ni -1.679 3.814 42.810", "Ni -7.443 3.814 45.295", "Ni -7.771 4.389 47.807", "Ni -7.774 1.053 45.343", "Si -8.558 2.413 43.699", "Si -5.675 0.748 44.388", "Si -6.654 2.448 46.928", "Si -9.545 4.120 46.231", "Ni -7.447 0.478 47.875", "Ni -7.433 3.799 50.317", "Ni -7.768 4.382 52.898", "Ni -7.778 1.063 50.392", "Si -8.560 2.412 48.749", "Si -5.669 0.744 49.478", "Si -6.653 2.451 52.013", "Si -9.540 4.118 51.316", "Ni -7.439 0.478 52.964", "Ni -4.554 5.482 45.271", "Ni -4.884 6.060 47.806", "Ni -4.881 2.721 45.349", "Si -5.672 4.082 43.696", "Si -2.779 2.411 44.386", "Si -3.767 4.124 46.924", "Si -6.655 5.790 46.229", "Ni -4.554 2.151 47.873", "Ni -4.546 5.467 50.322", "Ni -4.881 6.049 52.898", "Ni -4.890 2.730 50.391", "Si -5.667 4.084 48.748", "Si -2.781 2.410 49.482", "Si -3.766 4.118 52.013", "Si -6.653 5.785 51.316", "Ni -4.552 2.145 52.964", "Ni -10.331 2.144 45.267", "Ni -10.660 2.726 47.807", "Ni -10.661 6.053 45.346", "Si -11.444 0.744 43.690", "Si -8.562 5.740 44.388", "Si -9.545 0.788 46.923", "Si -0.882 2.457 46.229", "Ni -10.330 5.483 47.874", "Ni -10.321 2.133 50.323", "Ni -10.656 2.715 52.898", "Ni -10.664 6.064 50.392", "Si -11.441 0.749 48.749", "Si -8.556 5.743 49.481", "Si -9.540 0.784 52.013", "Si -0.879 2.451 51.316", "Ni -10.326 5.479 52.964", "Ni -1.665 0.482 45.291", "Ni -1.995 1.059 47.809", "Ni -1.997 4.392 45.339", "Si -2.779 5.755 43.695", "Si -11.448 4.080 44.385", "Si -0.880 5.784 46.928", "Si -3.765 0.788 46.231", "Ni -1.671 3.814 47.876", "Ni -1.658 0.466 50.318", "Ni -1.994 1.048 52.898", "Ni -2.003 4.398 50.393", "Si -2.784 5.749 48.750", "Si -11.444 4.077 49.480", "Si -0.879 5.785 52.013", "Si -3.766 0.784 51.316", "Ni -1.665 3.812 52.964"]}, "run_times": ["r²SCAN relaxation in our DFT code, 15 runs (226 atoms): 313 to 530 s each on 16 vCPUs (AMD EPYC).", "search of the dopant's sites with the learned potential PET-MAD (226 atoms): 1,078 s on 16 vCPUs (AMD EPYC).", "r²SCAN single point in our DFT code, 21 runs (226 atoms): 68 to 804 s each on 16 vCPUs (AMD EPYC).", "HSE06 single point in our DFT code, 5 runs (226 atoms): 442 to 548 s each on 32 vCPUs (AMD EPYC).", "HSE06 single point in our DFT code, 5 runs (226 atoms): 344 to 421 s each on 16 vCPUs (AMD EPYC).", "r²SCAN relaxation in our DFT code, 4 runs (452 atoms): 692 to 939 s each on 32 vCPUs (AMD EPYC).", "r²SCAN single point in our DFT code, 4 runs (452 atoms): 353 to 1,040 s each on 32 vCPUs (AMD EPYC).", "r²SCAN band edges of a bulk crystal in our DFT code, 2 runs (2 atoms): 5 s each on 16 vCPUs (AMD EPYC).", "HSE06 band edges of a bulk crystal in our DFT code (2 atoms): 7 s on 16 vCPUs (AMD EPYC)."]}